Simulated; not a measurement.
{"formula": "Ca2NbMoO6", "space_group": "C2/m", "property": "relaxed structure and formation energy", "method": {"name": "r²SCAN+U (U = 2.7 eV on Mo)", "program": "dft", "known_error": "On oxides and halides with a U in our tests, it missed measured formation enthalpies by 0.03 eV per atom and volumes by 1% on average. Its competing phases and elements may have used any of our builds. Put on one zero, their energies agreed within 0.13 meV per atom in nine of ten, but about one magnetic run in fifty ended in another state."}, "notes": ["A learned potential took the relaxation's first steps, and DFT finished it. No distortion of lower symmetry was looked for, except any that an order of spins or orbitals brings, so the crystal may be unstable against one.", "The hull is built from a list of measured and predicted phases of these elements, in the same method. Most of those were relaxed by a learned potential and then loosely by DFT, which in a few left the potential's cell as it was.", "The energies of the metals with a U, and of O₂, F₂ and Cl₂, each have a shift that is fitted to measured formation enthalpies.", "A label such as O1 counts that element's sites, in the structure's order.", "The formation energy is relative to fcc Ca, bcc Nb, Mo's fitted energy and O₂'s fitted energy.", "Our list of phases has no other structure of this formula, so none was compared.", "A non-collinear magnetic order, of which none was calculated, may be lower.", "Its gap is called direct or indirect in the zone of the magnetic cell, which is twice as large as the crystal's primitive cell and folds its bands.", "The gap in r²SCAN+U may be too narrow, but a U on Mo or W can also open a gap in a crystal that is really a metal.", "r²SCAN+U can choose the wrong magnetic order, or give one to a crystal that really has none."], "structure": {"cell": {"a": 9.619, "b": 5.617, "c": 5.599, "beta": 125.11}, "sites": [["Ca", "4i", 0.2505, 0, 0.772], ["Nb", "2a", 0, 0, 0], ["Mo", "2d", 0, 0.5, 0.5], ["O", "4i", 0.2403, 0, 0.3474], ["O", "8j", 0.0598, 0.2451, 0.8186]], "relaxed_in": "r²SCAN+U (U = 2.7 eV on Mo)", "before_relaxation": {"source": "a calculated one from the Alexandria database", "space_group": "C2/m", "cell": {"a": 9.749, "b": 5.717, "c": 5.661, "beta": 125}, "sites": [["Ca", "4i", 0.2504, 0, 0.7749], ["Nb", "2a", 0, 0, 0], ["Mo", "2d", 0, 0.5, 0.5], ["O", "4i", 0.2397, 0, 0.3518], ["O", "8j", 0.0625, 0.2446, 0.8214]]}}, "values": {"formation_energy_eV_per_atom": -2.999, "energy_above_hull_meV_per_atom": 0, "band_gap_eV": 1.94, "gap_is_direct": false, "least_direct_gap_eV": 2.2, "density_g_per_cm3": 4.9, "volume_Å3_per_atom": 12.37, "magnetic_order": "antiferromagnetic", "kind_of_order_is_decided_in_this_method": true, "net_moment_μB_per_formula_unit": 0.0, "dimensions_of_bonding": 3, "is_polar": false, "nearest_neighbours_Å": {"Nb–O": 1.98, "Mo–O": 2.09, "Ca–O": 2.32}, "neighbours": {"Ca": "7 O (5 at 2.32 to 2.42 and 2 at 2.90 Å) [4 more O at 3.17 to 3.22 Å]", "Nb": "6 O (4 at 1.98 and 2 at 1.99 Å) [NbO₆ octahedron]", "Mo": "6 O (4 at 2.09 and 2 at 2.12 Å) [MoO₆ octahedron, angles 86 to 94°]", "O1": "1 Nb at 1.99 Å, 1 Mo at 2.12 Å and 3 Ca (1 at 2.32 and 2 at 2.90 Å)", "O2": "1 Nb at 1.98 Å, 1 Mo at 2.09 Å (Nb–O–Mo 153°) and 2 Ca at 2.41 and 2.42 Å"}, "shortest_distances_of_other_pairs_Å": {"Ca–Nb": 3.31, "Ca–Mo": 3.33, "Ca–Ca": 3.8, "Nb–Mo": 3.93}, "lowest_mixture_of_other_formulas": [{"formula": "Ca4Nb2O9", "space_group": "P2_1/c", "share_of_atoms": 0.375, "formation_energy_eV_per_atom": -3.332, "structure_is_from": "the Materials Project"}, {"formula": "CaMo2O4", "space_group": "Pnma", "share_of_atoms": 0.35, "formation_energy_eV_per_atom": -2.387, "structure_is_from": "the Materials Project"}, {"formula": "Ca2Nb2O7", "space_group": "P2_1", "share_of_atoms": 0.275, "formation_energy_eV_per_atom": -3.294, "structure_is_from": "the Materials Project"}], "energy_above_that_mixture_meV_per_atom": -8}, "notes_on_the_results": {"notes": ["Through its 7 O, Ca shares edges with 4 Ca, 3 Nb and 3 Mo, and corners with 2 Ca, 1 Nb and 1 Mo. Through its 6 O, Nb shares edges with 6 Ca, and corners with 2 Ca and 6 Mo. Through its 6 O, Mo shares edges with 6 Ca, and corners with 2 Ca and 6 Nb.", "Occupations of the d shells' natural orbitals, out of 1 for each spin, with U = 2.7 eV on Mo: Mo, majority 0.98, 0.97, 0.96, 0.30, 0.29 and minority 0.26 × 2, 0.13, 0.12 × 2."]}, "run_times": {"relaxation_and_ground_state": ["The learned potential PET-MAD, first guess at the structure, which DFT may not use (10 atoms): 15 s on 4 vCPUs (AMD EPYC).", "r²SCAN+U single point, 7 runs: from 8 s (10 atoms, 4×4×4 k-mesh, light settings) to 18 s (20 atoms, 36 k-points, spin-polarised, light settings) on 4 vCPUs (AMD EPYC), summing to 94 s.", "r²SCAN+U single point, 5 runs (spin-polarised): from 7 s (20 atoms, 32 k-points, light settings) to 26 s (20 atoms, 150 k-points) on 16 vCPUs (AMD EPYC), summing to 62 s.", "r²SCAN+U relaxation, 2 runs (spin-polarised): 12 s (10 atoms, 144 k-points, 6 steps) and 14 s (20 atoms, 36 k-points, 4 steps) on 16 vCPUs (AMD EPYC).", "r²SCAN+U single point with band energies, 2 runs (20 atoms, 150 k-points, spin-polarised): 30 s (bands at 66 k-points) and 46 s (bands at 146 k-points) on 16 vCPUs (AMD EPYC).", "Together these used 51 vCPU-minutes."]}}